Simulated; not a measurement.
{"formula": "Cr2O3", "space_group": "R-3c", "property": "core-level binding energy in X-ray photoemission", "of": {"line": "O 1s"}, "method": {"name": "r²SCAN+U (U = 1 eV on Cr) without the valence electrons' spin–orbit coupling, with a core electron taken out of one atom in a supercell of 80 atoms, and the valence electrons relaxed (ΔSCF)", "program": "dft", "known_error": "We have set no line with a U against a measurement. Without one, r²SCAN's own energies in crystals with a gap were usually too high, by up to 1.3 eV for a 1s line and 3.8 for others."}, "notes": ["The spins were started in the crystal's antiferromagnetic order.", "Counted from the valence band's top, an energy tells as much of that top as of the atom's charge, and a spectrum that is counted from the Fermi level would lie higher.", "The energies are the calculation's own, with no measured line to set their scale. In the supercell, the DFT code's search for a lower state of the electrons was off. Satellites, vibrations and surfaces are left out.", "The remaining notes are on the crystal's structure and ground state.", "In our tests on oxides, the gap in r²SCAN with a U missed measured ones by 0.5 eV on average, and was about as often too wide as too narrow.", "r²SCAN+U can choose the wrong magnetic order, or give one to a crystal that really has none."], "structure": {"cell": {"a": 4.967, "c": 13.635}, "sites": [["Cr", "12c", 0, 0, 0.1525], ["O", "18e", 0.3057, 0, 0.25]], "relaxed_in": "r²SCAN+U (U = 1 eV on Cr)", "starting_structure": "a measured one from the Crystallography Open Database"}, "values": {"binding_energy_from_the_valence_band_top_eV": 528.91, "counted_from": "the valence band's top"}, "ground_state": {"method": "r²SCAN+U", "program": "dft", "energy_above_hull_meV_per_atom": 0, "magnetic_order": "antiferromagnetic"}, "notes_on_the_results": {"notes": ["The same calculation in plain r²SCAN gives 529.32 eV.", "The hole leaves the supercell charged. The DFT code adds 0.34 eV for its periodic images, with the electrons' permittivity of 6.6 to 6.9 that it gives in PBEsol+U."]}, "run_times": {"this_property": ["r²SCAN+U single point (10 atoms, 72 k-points, spin-polarised): 7 s on 4 vCPUs (AMD EPYC).", "PBEsol+U DFPT permittivity and Born charges with their ground state (10 atoms, 98 k-points, further k-points of its own for the field's response, spin-polarised): 27 s on 4 vCPUs (AMD EPYC).", "pydefect, image-charge correction: 2 s on 4 vCPUs (AMD EPYC).", "r²SCAN+U ΔSCF core-level binding energy from a ground state and a core-hole run (80 atoms, 9 k-points, spin-polarised): 3.9 min on 16 vCPUs (AMD EPYC).", "r²SCAN single point (10 atoms, 72 k-points, spin-polarised): 7 s on 4 vCPUs (AMD EPYC).", "r²SCAN ΔSCF core-level binding energy from a ground state and a core-hole run (80 atoms, 9 k-points, spin-polarised): 3.9 min on 16 vCPUs (AMD EPYC).", "Together these used 2.1 vCPU-hours."]}}